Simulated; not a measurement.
{"formula": "MnHfSnO6", "space_group": "P4_2nm", "property": "relaxed structure and formation energy", "method": {"name": "r²SCAN+U (U = 1.7 eV on Mn)", "program": "dft", "known_error": "On oxides and halides with a U in our tests, it missed measured formation enthalpies by 0.03 eV per atom and volumes by 1% on average. Its competing phases and elements may have used one too. Put on one zero, their energies agreed within 0.13 meV per atom in nine of ten, but about one magnetic run in fifty ended in another state."}, "notes": ["A learned potential took the relaxation's first steps, and DFT finished it. No distortion of lower symmetry was looked for, except any that an order of spins or orbitals brings, so the crystal may be unstable against one.", "The values with spin–orbit coupling rest on a further run, with no atom moved and the spins started along c. All the others leave it out.", "The hull is built from a list of measured and predicted phases of these elements, in the same method. Most of those were relaxed by a learned potential and then loosely by DFT, which in a few left the potential's cell as it was.", "The energies of the metals with a U, and of O₂, F₂ and Cl₂, each have a shift that is fitted to measured formation enthalpies.", "A label such as O1 counts that element's sites, in the structure's order.", "Our list of phases has no other structure of this formula, so none was compared.", "Its gap is called direct or indirect in the zone of the magnetic cell, which is twice as large as the crystal's primitive cell and folds its bands.", "In our tests on oxides, the gap in r²SCAN with a U missed measured ones by 0.5 eV on average, and was about as often too wide as too narrow.", "r²SCAN+U can choose the wrong magnetic order, or give one to a crystal that really has none."], "values": {"formation_energy_eV_per_atom": -2.501, "energy_above_hull_meV_per_atom": 72, "band_gap_eV": 1.62, "gap_is_direct": true, "least_direct_gap_eV": 1.62, "density_g_per_cm3": 7.32, "volume_Å3_per_atom": 11.3, "magnetic_order": "antiferromagnetic", "kind_of_order_is_decided_in_this_method": true, "net_moment_μB_per_formula_unit": 0.0, "formation_energy_with_spin_orbit_eV_per_atom": -2.497, "band_gap_with_spin_orbit_eV": 1.62, "dimensions_of_bonding": 3, "is_polar": true, "nearest_neighbours_Å": {"Mn–O": 1.91, "Sn–O": 2.06, "Hf–O": 2.07}, "neighbours": {"Mn": "6 O (2 at 1.91 and 4 at 1.92 Å) [MnO₆ octahedron, angles 80 to 99°]", "Hf": "6 O (4 at 2.07 and 2 at 2.08 Å) [HfO₆ octahedron, angles 75 to 101°]", "Sn": "6 O (4 at 2.06 and 2 at 2.07 Å) [SnO₆ octahedron, angles 74 to 101°]", "O1": "1 Mn at 1.92 Å, 1 Sn at 2.06 Å and 1 Hf at 2.07 Å", "O2": "1 Mn at 1.91 Å, 1 Sn at 2.06 Å and 1 Hf at 2.07 Å", "O3": "1 Mn at 1.92 Å, 1 Sn at 2.07 Å and 1 Hf at 2.08 Å"}, "shortest_distances_of_other_pairs_Å": {"Hf–Sn": 3.09, "Mn–Hf": 3.09, "Mn–Sn": 3.11}, "lowest_mixture_of_other_formulas": [{"formula": "MnSnO4", "space_group": "Pbcn", "share_of_atoms": 0.667, "formation_energy_eV_per_atom": -1.909, "structure_is_from": "our own calculations"}, {"formula": "HfO2", "space_group": "P2_1/c", "share_of_atoms": 0.333, "formation_energy_eV_per_atom": -3.9, "structure_is_from": "the Materials Project"}], "energy_above_that_mixture_meV_per_atom": 72}, "structure": {"cell": {"a": 4.677, "c": 9.297}, "sites": [["Mn", "2a", 0, 0, 0], ["Hf", "2a", 0, 0, 0.3328], ["Sn", "2a", 0, 0, 0.6656], ["O", "4c", 0.1894, 0.1894, 0.1562], ["O", "4c", 0.1868, 0.1868, 0.8428], ["O", "4c", 0.2096, 0.2096, 0.4996]], "relaxed_in": "r²SCAN+U (U = 1.7 eV on Mn)", "before_relaxation": {"source": "a calculated one from the Alexandria database", "space_group": "P4_2nm", "cell": {"a": 4.734, "c": 9.409}, "sites": [["Mn", "2a", 0, 0, 0], ["Hf", "2a", 0, 0, 0.3331], ["Sn", "2a", 0, 0, 0.6657], ["O", "4c", 0.1884, 0.1884, 0.1582], ["O", "4c", 0.1883, 0.1883, 0.842], ["O", "4c", 0.2076, 0.2076, 0.4982]]}}, "notes_on_the_results": {"notes": ["Through its 6 O, Mn shares edges with 1 Hf and 1 Sn, and corners with 4 Hf and 4 Sn. Through its 6 O, Hf shares edges with 1 Mn and 1 Sn, and corners with 4 Mn and 4 Sn. Through its 6 O, Sn shares edges with 1 Mn and 1 Hf, and corners with 4 Mn and 4 Hf.", "The formation energy is relative to Mn's fitted energy, hcp Hf, grey Sn and O₂'s fitted energy.", "Occupations of the d shells' natural orbitals, out of 1 for each spin, with U = 1.7 eV on Mn: Mn, majority 0.99 × 3, 0.48, 0.47 and minority 0.32, 0.31, 0.13, 0.12, 0.09."]}, "run_times": {"relaxation_and_ground_state": ["The learned potential PET-OMat, first guess at the structure, which DFT may not use (18 atoms): 11 s on 4 vCPUs (AMD EPYC).", "r²SCAN+U single point, 9 runs: from 14 s (18 atoms, 75 k-points, light settings) to 54 s (18 atoms, 192 k-points, spin-polarised) on 4 vCPUs (AMD EPYC), summing to 5.1 min.", "r²SCAN+U single point, 5 runs (36 atoms, spin-polarised): from 22 s (32 k-points, light settings) to 49 s (100 k-points) on 16 vCPUs (AMD EPYC), summing to 2.6 min.", "r²SCAN+U relaxation (18 atoms, 75 k-points, spin-polarised, 5 steps): 17 s on 16 vCPUs (AMD EPYC).", "r²SCAN+U single point with band energies, 3 runs (36 atoms, spin-polarised): from 20 s (3×3×3 k-mesh, bands at 7 k-points) to 70 s (100 k-points, bands at 39 k-points) on 16 vCPUs (AMD EPYC), summing to 2.0 min.", "r²SCAN+U+SOC single point with band energies (36 atoms, 3×3×3 k-mesh, bands at 7 k-points): 3.4 min on 16 vCPUs (AMD EPYC).", "Together these used 2.6 vCPU-hours."]}}